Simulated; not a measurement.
{"formula": "LiH", "space_group": "Fm-3m", "property": "relaxed structure and ground state", "method": {"name": "optB86b-vdW", "program": "VASP 6.6.1", "in_general": "The crystal is relaxed with density functional theory in VASP, a plane-wave PAW code, using optB86b-vdW, a nonlocal van der Waals functional, with spin. DFT starts from a learned potential's guess (PET-MAD or PET-OMat) where that lies near the starting structure, and from the starting structure too where the guess goes far. A few collinear magnetic orders are tried wherever a moment survives, and the relaxation keeps the starting symmetry unless such an order lowers it. All this is at 0 K, for perfectly ordered crystals, without zero-point energy, spin–orbit coupling or a Hubbard U. VASP gives the energies, forces and stresses, and our own optimiser moves the atoms and the cell, with the stress corrected for the finite cutoff."}, "values": {"volume_Å3_per_atom": 8.07, "density_g_per_cm3": 0.82, "formation_energy_eV_per_atom": -0.474, "band_gap_eV": 3.15, "least_direct_gap_eV": 3.15, "magnetic_order": "none"}, "structure": {"cell": {"a": 4.012}, "sites": [["Li", "4a", 0, 0, 0], ["H", "4b", 0.5, 0.5, 0.5]], "relaxed_in": "optB86b-vdW", "starting_structure": "a measured one, of the deuterated compound, from the Crystallography Open Database", "before_relaxation": {"space_group": "Fm-3m", "cell": {"a": 4.074}, "sites": [["Li", "4a", 0, 0, 0], ["H", "4b", 0.5, 0.5, 0.5]]}}, "measured": ["Measured at an unlisted temperature: a = 4.074 Å (Wu et al., Acta Crystallographica B, 2007; COD 2102764). That crystal had deuterium in place of hydrogen. The relaxed volume is 4.5% smaller."], "notes_on_the_results": {"notes": ["Relaxed LiH: space group Fm-3m, 2 atoms in the primitive cell, 8.07 Å³ per atom, 0.82 g/cm³", "Neighbours: Li has 6 H at 2.01 Å [LiH₆ octahedron]. H has 6 Li at 2.01 Å. The shortest Li–Li distance is 2.84 Å.", "Formation energy: −0.474 eV per atom, from bcc Li (space group Im-3m) and H₂ molecules.", "Magnetism: no moments survive from a start with parallel spins.", "Band gap (optB86b-vdW): 3.15 eV, direct, at X."]}, "run_times": {"this_calculation": ["VASP, optB86b-vdW single point, 2 runs (2 atoms): 7 s (7×7×7 k-mesh, spin-polarised, light settings) and 8 s (11×11×11 k-mesh) on 16 vCPUs (AMD EPYC).", "The learned potential PET-OMat, finite-difference Hessian to precondition DFT's relaxation (2 atoms): 10 s on 4 vCPUs (AMD EPYC).", "VASP, optB86b-vdW relaxation (2 atoms, 7×7×7 k-mesh, 3 steps): 13 s on 16 vCPUs (AMD EPYC).", "VASP, optB86b-vdW single point with band energies (2 atoms, 8×8×8 k-mesh, bands at 145 k-points): 15 s on 16 vCPUs (AMD EPYC).", "Together these used 12 vCPU-minutes."]}}